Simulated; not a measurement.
{"formula": "K2NaNpCl6", "space_group": "P2_1/c", "property": "Mössbauer parameters", "of": {"nucleus": "237Np"}, "method": {"name": "r²SCAN", "program": "dft", "known_error": "In our tests its isomer shifts missed 6 measured ones by 6 mm/s on average, of a range of 92."}, "notes": ["The parameters are for atoms at rest. They are calculated with harder PAW data than usual. Velocities are for the γ ray of 59.54 keV. They are calculated without the U, on the structure and in the magnetic order that r²SCAN+U gave. The coupling is eQVzz, for the ground level's tabulated quadrupole moment Q of +3886 mb (Stone, IAEA, INDC(NDS)-0833, 2021).", "The isomer shift is against NpAl₂, from the density at the nucleus by a straight line that is fitted to the measured shifts of 6 sites. So few sites, of which only one is in a metal, make the known error itself unsure. The one of Np(VI) was missed by 16 mm/s when it was left out of the fit. We haven't compared this nucleus's calculated couplings with measured ones.", "Spin–orbit coupling is left out, which can move the gradients at and beside Np. In our tests it moved some heavy elements' by next to nothing, and Bi's in Bi₂Se₃ by over half.", "The gradients are those of the magnetic state, whose order, uneven filling of the orbitals or slight distortion can give a site a gradient or an asymmetry that the structure's symmetry forbids.", "The remaining notes are on the crystal's structure and ground state.", "The ground state's moments on neptunium are the spins alone, without the orbital moments that spin–orbit coupling brings. The real moments on neptunium, and their order, may be quite different, or they may vanish.", "With spin–orbit coupling a gap in r²SCAN+U is usually too narrow, so it needn't be nearer the real one than the gap without.", "r²SCAN+U can choose the wrong magnetic order, or give one to a crystal that really has none."], "caution": "The crystal's structure or ground state is in some doubt; see the notes after the results.", "structure": {"cell": {"a": 7.251, "b": 7.751, "c": 12.672, "beta": 124.09}, "sites": [["K", "4e", 0.2225, 0.076, 0.7499], ["Na", "2a", 0, 0, 0], ["Np", "2d", 0.5, 0, 0.5], ["Cl", "4e", 0.137, 0.1951, 0.4416], ["Cl", "4e", 0.2562, 0.701, 0.4441], ["Cl", "4e", 0.3639, 0.0399, 0.2508]], "relaxed_in": "r²SCAN+U (U = 1 eV on Np)", "starting_structure": "a calculated one from the Alexandria database"}, "values": {"sites": {"Np": {"isomer_shift_mm_per_s": 29, "quadrupole_coupling_mm_per_s": null}}}, "ground_state": {"method": "r²SCAN+U", "program": "dft", "energy_above_hull_meV_per_atom": 29, "magnetic_order": "ferromagnetic", "kind_of_order_is_decided_in_this_method": false}, "notes_on_the_results": {"notes": ["At Np the calculation gives a quadrupole coupling eQVzz of −19.98 mm/s, from Vzz = −10.2 at 47° to its shortest bond (to Cl) and η = 0.14, with Vzz in 10²¹ V/m².", "No quadrupole coupling is given as a value, since the f shell may be partly filled, and this calculation can't be relied on for which of its orbitals are filled.", "No hyperfine field is given, since at Np it usually comes mostly from the 5f electrons' orbital moment, which needs spin–orbit coupling.", "The remaining notes are on the crystal's structure and ground state.", "The magnetic order is undecided, since the lowest states are too close to rank with confidence. The spins lie 7.3 Å or more apart and hardly couple, so they would be paramagnetic at all but the lowest temperatures.", "The electrons with a U may settle in several states, and this is the lowest that a search found in this cell."]}, "run_times": {"this_property": ["r²SCAN single point, 2 runs (20 atoms, spin-polarised): 32 s (24 k-points) and 51 s (72 k-points) on 16 vCPUs (Intel Xeon).", "r²SCAN single point with electric field gradients (20 atoms, 72 k-points, spin-polarised, 800 eV cutoff): 2.9 min on 16 vCPUs (Intel Xeon).", "Together these used 68 vCPU-minutes."]}}